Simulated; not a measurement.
{"formula": "Ba5ZnGa2", "space_group": "I4/mcm", "property": "magnetic moments under pressure", "method": {"name": "r²SCAN, from cells of slightly less and more volume with the shape and atoms relaxed, at 0 K", "program": "dft", "known_error": "In our tests of r²SCAN on three strongly magnetic metals, the net moment's fall with pressure was within 12% of the measured one in two of them, but three times too small in YFe₂, and in 29 crystals whose d ln m/d ln V was 1 or more, another meta-GGA found no magnetic order in half, and typically differed by a factor of two in the rest."}, "notes": ["The remaining notes are on the crystal's structure and ground state.", "r²SCAN can give a metal moments that are too large, or that the real one lacks, and can choose the wrong order."], "values": {"log_moment_slope_with_log_volume": 0.33, "hydrostatic_bulk_modulus_GPa": 17.9}, "structure": {"cell": {"a": 8.679, "c": 17.578}, "sites": [["Ba", "4c", 0, 0, 0], ["Ba", "16l", 0.1798, 0.6798, 0.1431], ["Zn", "4a", 0, 0, 0.25], ["Ga", "8h", 0.3992, 0.8992, 0]], "relaxed_in": "r²SCAN", "starting_structure": "a calculated one from the Alexandria database"}, "ground_state": {"method": "r²SCAN", "program": "dft", "energy_above_hull_meV_per_atom": 31, "magnetic_order": "ferromagnetic"}, "notes_on_the_results": {"notes": ["With 2% less and more volume (steps of 0.02 in ln V), and the shape and atoms relaxed, in the same magnetic order, the pressure changes by +0.37 and −0.35 GPa, which is a bulk modulus of 17.9 GPa. Each 1% of volume changes a by 0.32% and c by 0.35%.", "The integral of the spin density's size, which is 0.29 μB per atom, changes by −0.78% when squeezed and by +0.55% when stretched, so d ln m/d ln V is 0.33. The net moment changes by −0.011 and +0.004 μB per formula unit."]}, "run_times": {"this_property": ["r²SCAN relaxation in a fixed cell, 5 runs (16 atoms, 147 k-points, spin-polarised): from 25 s (1 step) to 55 s (3 steps) on 16 vCPUs (AMD EPYC), summing to 3.2 min."]}}